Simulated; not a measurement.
{"formula": "La3MgAl2", "space_group": "P-3m1", "property": "Bader charges", "method": {"name": "r²SCAN, with Bader's analysis of the density", "program": "our DFT code", "known_error": "In our tests on over 100 crystals, our DFT code's and VASP's mean charges of an element differed by 0.01 e in the median, and by about 0.3 e at most, in perchlorates, where our DFT code's match a calculation with all the electrons."}, "notes": ["Sites are numbered by element in the order of the structure's list, and are given only where an element's atoms differ by 0.05 e or more.", "A Bader charge is not an oxidation state: in a salt it's usually smaller, and in an alloy it also counts how the atoms share the space.", "Our own script averages the atoms' charges, and gives any maximum of the density on a bond between two like atoms of a non-metal or metalloid to those atoms.", "Electrons between the atoms, as in an electride, count as an atom's unless the density has a maximum there."], "values": {"mean_charges_e": {"La": 0.99, "Mg": 0.11, "Al": -1.54}, "charges_of_unlike_sites_e": {"La1": 0.97, "La2": 1.07, "La3": 0.94, "Al1": -1.23, "Al2": -1.77, "Al3": -1.58}, "mean_basin_volumes_Å3": {"La": 27.3, "Mg": 21.1, "Al": 34.9}}, "structure": {"cell": {"a": 5.461, "c": 13.387}, "sites": [["La", "2c", 0, 0, 0.2421], ["La", "2d", "1/3", "2/3", 0.0753], ["La", "2d", "1/3", "2/3", 0.582], ["Mg", "2d", "1/3", "2/3", 0.3285], ["Al", "1a", 0, 0, 0], ["Al", "1b", 0, 0, 0.5], ["Al", "2d", "1/3", "2/3", 0.8249]], "relaxed_in": "r²SCAN", "starting_structure": "a calculated one from the Alexandria database"}, "ground_state": {"method": "r²SCAN", "program": "our DFT code", "energy_above_hull_meV_per_atom": 43, "magnetic_order": "none"}, "run_times": {"this_property": ["Our DFT code, r²SCAN single point with Bader charges (12 atoms, 243 k-points): 23 s on 4 vCPUs (AMD EPYC)."]}}